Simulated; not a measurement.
{"formula": "MoSeS", "space_group": "R3m", "property": "point defect", "of": {"defect": "S on Mo's site"}, "method": {"name": "HSE06 supercell at one k-point, with the atoms held where r²SCAN+rVV10 left them after a search in PBEsol, and corrected for its size", "program": "VASP 6.6.1, with our DFT code for the band gap and the permittivities, our DFT code for the step to the valence-band top, and pydefect 0.10.1 for the correction", "known_error": "This sort of defect wasn't checked systematically, but donors' levels deeper than 0.1 eV were 0.3 eV from measured ones on average, and anion vacancies' 0.5 eV. Any check of this hybrid's levels against measurement, here or in the notes, used r²SCAN's step from the supercell's highest filled level to the valence-band top. None was repeated with the hybrid's own step, which is used here. That step is calculated in our DFT code, and is taken to be the same in VASP."}, "notes": ["Charges from +2 to −4 were calculated, in a supercell of 48 atoms whose images lie 9.8 Å apart. There, at one mean-value k-point, away from Γ, VASP relaxed 27 defect structures with PBEsol, and then, with r²SCAN+rVV10, the best at each charge that the defect held. A relaxation stops, often at its first step in the second functional, once it is predicted to gain under 4 meV more in the first or 8 meV in the second, and that gain is counted. One that runs out of steps may have up to 50 meV left. The size correction (after Kumagai and Oba) uses a static permittivity of 6.6 to 16.0 by axis.", "Only the nearest neighbours are listed, so longer bonds may be left out."], "caution": "Some of these results are doubtful; see the notes after them.", "structure": {"cell": {"a": 3.241, "c": 19.07}, "sites": [["Mo", "3a", 0, 0, 0], ["Se", "3a", 0, 0, 0.2447], ["S", "3a", 0, 0, 0.4131]], "relaxed_in": "r²SCAN+rVV10", "starting_structure": "a calculated one from the Open Quantum Materials Database"}, "values": {"host_band_gap_eV": 1.38, "stable_charges": [0, -1, -2], "transition_levels": [{"charges": "0/-1", "above_valence_band_eV": 0.59, "below_conduction_band_eV": 0.78}, {"charges": "-1/-2", "above_valence_band_eV": 1.21, "below_conduction_band_eV": 0.17}]}, "ground_state": {"method": "r²SCAN+rVV10", "program": "our DFT code", "energy_above_hull_meV_per_atom": 7, "magnetic_order": "none"}, "notes_on_the_results": {"notes": ["VASP then ran HSE06 on five of the defect's structures and on the perfect cell, with the atoms held. Those are the states that were stable in r²SCAN or might become so, and the hybrid hasn't tested any other charge. The valence-band top is the perfect cell's highest level, moved by HSE06's own step from its k-point to the true top, and the gap of 1.4 eV is HSE06's by our DFT code. The step from the perfect cell's highest filled level to the valence-band top is 0.53 eV, by two HSE06 runs in our DFT code on r²SCAN+rVV10's structures: the perfect supercell at its one k-point, and the crystal's own cell on a k-mesh. Having only one k-point shifts that level, usually downwards through the exact exchange, and counting the step from it cancels that error.", "As the Fermi level rises through the gap, the defect's charge goes from 0 to −1, then −2. (0/−1) lies 0.59 eV above the valence-band top and 0.78 eV below the conduction-band bottom. (−1/−2) lies 1.21 eV above the valence-band top and 0.17 eV below the conduction-band bottom. No positive state was found to be stable in the gap (though the crossing (+1/0) lies only 0.11 eV inside the valence band).", "Counting from the valence-band top, the study from r²SCAN+rVV10's energies, in the same gap, has (0/−1) at 0.63 eV; (−1/−2) at 1.15 eV.", "At a charge of 0, it has 2 S at 2.32 Å, 2 Se at 2.43 Å and 2 Mo at 2.62 Å, where Mo had 3 S at 2.41 Å and 3 Se at 2.52 Å (of which 1 Se is now 3.25 Å away and 1 S is now 3.18 Å away), and lies 0.8 Å off the site. At a charge of −1, with one unpaired electron and 58% of the atoms' spin on two Mo, it has 2 S at 2.34 Å, 2 Se at 2.43 Å and 2 Mo at 2.62 Å, where Mo had 3 S at 2.41 Å and 3 Se at 2.52 Å (of which 1 Se is now 3.27 Å away and 1 S is now 3.16 Å away), and lies 0.8 Å off the site. At a charge of −2, it has 2 S at 2.33 Å, 2 Se at 2.45 Å and 2 Mo at 2.62 Å, where Mo had 3 S at 2.41 Å and 3 Se at 2.52 Å (of which 1 Se is now 3.27 Å away and 1 S is now 3.16 Å away), and lies 0.8 Å off the site.", "That near the conduction-band bottom, and at so high a charge, (−1/−2) may not lie in the gap at all, given the error of the correction for the cell's size. Not every starting structure settled in the search for a distortion that traps a hole at a charge of −2, so a lower state at a charge of −1 may have been missed.", "The remaining notes are on the crystal's structure and ground state.", "At its size, the gap in r²SCAN+rVV10 is typically 20 to 40% too narrow, by our tests, and can be under half the real one."]}, "run_times": {"this_property": ["Our DFT code, r²SCAN single point, 2 runs (3 atoms): 3 s (196 k-points) and 4 s (722 k-points) on 4 vCPUs (AMD EPYC).", "Our DFT code, r²SCAN single point with band energies, 3 runs (3 atoms): from 4 s (196 k-points, bands at 37 k-points) to 6 s (432 k-points, bands at 4 k-points) on 4 vCPUs (AMD EPYC), summing to 16 s.", "Our DFT code, HSE06 single point with band energies (3 atoms, 432 k-points, bands at 3 k-points): 39 s on 16 vCPUs (AMD EPYC).", "Our DFT code, r²SCAN DFPT Γ-point phonons, permittivity and Born charges with their ground state (3 atoms, 338 k-points, further k-points of its own for the field's response): 28 s on 4 vCPUs (AMD EPYC).", "pydefect, finite-size charge corrections, 31 runs: 2 to 3 s each on 4 vCPUs (AMD EPYC), summing to 69 s.", "Our DFT code, HSE06 single point of the perfect supercell for the step to the valence-band top (48 atoms, 1 k-point): 23 s on 16 vCPUs (Intel Xeon).", "Our DFT code, HSE06 single point with band edges for the step to the valence-band top (3 atoms, 324 k-points): 15 s on 16 vCPUs (Intel Xeon).", "Its runs, timed or not, include those on the perfect crystal, and the semilocal search for the defect's structures."]}}